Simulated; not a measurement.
{"formula": "Na2RuO3", "space_group": "C2/m", "property": "band gap", "method": {"name": "HSE06, without phonons or spin–orbit coupling", "program": "dft", "known_error": "In our one test on a magnet of a 4d or 5d metal HSE06's gap was about 2 eV wider than the measured one, and in 44 magnetic insulators of 3d metals it missed by 0.7 eV on average."}, "notes": ["Whether the gap is direct is judged in the zone of the magnetic cell, which is twice as large as the crystal's primitive cell and folds its bands.", "The remaining notes are on the crystal's structure and ground state.", "r²SCAN can choose the wrong magnetic order, or give one to a crystal that really has none."], "caution": "The crystal's structure or ground state is in some doubt; see the notes after the results.", "structure": {"cell": {"a": 5.353, "b": 9.43, "c": 5.582, "beta": 108.99}, "sites": [["Na", "2a", 0, 0, 0], ["Na", "2d", 0, 0.5, 0.5], ["Na", "4g", 0, 0.3411, 0], ["Ru", "4h", 0, 0.1649, 0.5], ["O", "4i", 0.2047, 0, 0.7092], ["O", "8j", 0.2377, 0.1811, 0.2945]], "relaxed_in": "r²SCAN", "starting_structure": "a calculated one from the Materials Project"}, "values": {"band_gap_eV": 2.14, "gap_type": "indirect", "least_direct_gap_eV": 2.21}, "ground_state": {"method": "r²SCAN", "program": "dft", "energy_above_hull_meV_per_atom": 0, "band_gap_eV": 0.69, "magnetic_order": "antiferromagnetic"}, "notes_on_the_results": {"notes": ["The remaining notes are on the crystal's structure and ground state.", "The ground state leaves out spin–orbit coupling, which is strong on Ru, and can change or remove the moments, and with them the order and any gap."]}, "run_times": {"this_property": ["HSE06 single point with band energies (24 atoms, 36 k-points, bands at 8 k-points, spin-polarised): 54 s on 16 vCPUs (AMD EPYC)."]}}